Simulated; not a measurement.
{"formula": "HfCrMn", "space_group": "Pm", "property": "plasma frequency and Fermi velocity", "method": {"name": "r²SCAN", "program": "The DFT code and BoltzTraP2 26.3.1", "known_error": "In our tests on 28 metals, its plasma frequencies missed the measured ones by 13% in the median and were mostly too high, most of all in the magnets Fe and FeSn, at 1.7 and 2.6 times the measured."}, "notes": ["BoltzTraP2 interpolated the bands from 887 irreducible k-points. The sums over the Fermi surface are at 300 K, without spin–orbit coupling. The plasma frequency is Drude's, unscreened. All electrons are taken to have one mean free path λ, which isn't calculated. Correlations that make electrons heavier are left out.", "These are the figures of the magnetic order that is given, and can change much with that order.", "The remaining notes are on the crystal's structure and ground state.", "r²SCAN puts the magnetic metals Cr, Fe and Co too low in energy beside many of their compounds, so one that has been made can seem unstable, most of all where that element is among its competing phases.", "A non-collinear magnetic order, of which none was calculated, may be lower.", "r²SCAN can give a metal moments that are too large, or that the real one lacks, and can choose the wrong order.", "r²SCAN's large moments on Mn made several metals' volumes over 5% too large in our tests."], "caution": "The crystal's structure or ground state is in some doubt; see the notes after the results.", "structure": {"cell": {"a": 5.096, "b": 8.38, "c": 5.102, "beta": 118.74}, "sites": [["Hf", "2c", 0, 0.1861, 0], ["Hf", "2c", 0.335, 0.313, 0.6631], ["Cr", "1a", 0.4864, 0, 0.5191], ["Cr", "1a", 0.996, 0, 0.5083], ["Cr", "2c", 0.6693, 0.2517, 0.3296], ["Mn", "1a", 0.4941, 0, 0.0062], ["Mn", "1b", 0.3477, 0.5, 0.1516], ["Mn", "1b", 0.8485, 0.5, 0.6523], ["Mn", "1b", 0.8574, 0.5, 0.1409]], "relaxed_in": "r²SCAN", "starting_structure": "a guess, made by putting other elements into another crystal's structure, and relaxing or resizing it with learned potentials"}, "values": {"plasma_frequency_eV": 2.33, "rms_fermi_velocity_1e5_m_per_s": 2.29, "resistivity_times_mean_free_path_1e-16_ohm_m2": 21.7, "lowest_plasma_frequency_eV": 1.76, "highest_plasma_frequency_eV": 3.08, "resistivity_times_mean_free_path_along_best_axis_1e-16_ohm_m2": 12.7, "resistivity_times_mean_free_path_along_worst_axis_1e-16_ohm_m2": 36.9, "spin_polarisation_of_current_percent": 21}, "ground_state": {"method": "r²SCAN", "program": "dft", "energy_above_hull_meV_per_atom": 44, "magnetic_order": "ferrimagnetic"}, "notes_on_the_results": {"notes": ["The plasma frequency is 3.08 eV along [101], 1.92 along [10−1] and 1.76 along b, with a root mean square of 2.33.", "The resistivity times λ is 12.7 × 10⁻¹⁶ Ω m² along [101], 31.3 along [10−1] and 36.9 along b, with a harmonic mean of 21.7.", "The mean plasma frequency is 1.81 eV for the majority spin and 1.46 eV for the minority spin, which add in squares. In these sums the two spins have 0.36 and 0.27 states per eV and atom, with root-mean-square velocities of 2.36 and 2.19 × 10⁵ m/s. With one relaxation time, the current's spin polarisation is 21%, in favour of the majority spin.", "The remaining notes are on the crystal's structure and ground state.", "The crystal's relaxation began in space group Amm2 with 12 atoms in the primitive cell, and didn't keep that symmetry.", "Another structure of this formula, one from OQMD in space group Imma, lies 6 meV per atom below the crystal."]}, "run_times": {"this_property": ["r²SCAN single point with band energies, 6 runs (12 atoms, 480 k-points, spin-polarised): from 95 s (bands at 320 k-points) to 4.1 min (bands at 443 k-points) on 16 vCPUs, summing to 18 min.", "BoltzTraP2, band interpolation and Boltzmann transport, 3 runs (12 atoms): from 5 s (14 bands, 340 irreducible k-points) to 7 s (15 bands, 887 irreducible k-points) on 4 vCPUs (AMD EPYC), summing to 18 s.", "Together these used 4.7 vCPU-hours."]}}